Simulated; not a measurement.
{"formula": "CuAl", "space_group": "Cmcm", "property": "relaxed structure and formation energy", "method": {"name": "r²SCAN", "program": "dft", "known_error": "On alloys and other crystals with few anions or none in our tests, it missed measured formation enthalpies by 0.05 eV per atom and volumes by 1.5% on average. Its competing phases and elements may have used one too. Put on one zero, their energies agreed within 0.13 meV per atom in nine of ten, but about one magnetic run in fifty ended in another state."}, "notes": ["A learned potential took the relaxation's first steps, and DFT finished it. No distortion of lower symmetry was looked for, except any that an order of spins or orbitals brings, so the crystal may be unstable against one.", "The hull is built from a list of measured and predicted phases of these elements, in the same method. Most of those were relaxed by a learned potential and then loosely by DFT, which in a few left the potential's cell as it was.", "In our tests the cohesive energies of 22 transition metals missed by 0.4 eV per atom on average, and a compound carries its elements' errors in proportion.", "The states at the Fermi level are averaged over about 0.1 eV.", "The formation energy is relative to fcc Cu and fcc Al."], "values": {"formation_energy_eV_per_atom": -0.183, "energy_above_hull_meV_per_atom": 54, "cohesive_energy_eV_per_atom": 3.93, "band_gap_eV": 0.0, "states_at_fermi_level_per_eV_per_atom": 0.24, "unenhanced_sommerfeld_coefficient_mJ_per_K2_per_mol_of_atoms": 0.56, "density_g_per_cm3": 5.65, "volume_Å3_per_atom": 13.29, "magnetic_order": "none", "dimensions_of_bonding": 3, "is_polar": false, "nearest_neighbours_Å": {"Cu–Cu": 2.45, "Cu–Al": 2.5}, "neighbours": {"Cu": "4 Cu (2 at 2.45 and 2 at 2.81 Å) and 7 Al (1 at 2.50, 4 at 2.58 and 2 at 2.63 Å)", "Al": "7 Cu (1 at 2.50, 4 at 2.58 and 2 at 2.63 Å) and 6 Al (2 at 2.81 and 4 at 2.97 Å)"}, "lowest_mixture_of_other_formulas": [{"formula": "Cu11Al9", "space_group": "C2/m", "share_of_atoms": 0.769, "formation_energy_eV_per_atom": -0.23, "structure_is_by_analogy": true}, {"formula": "CuAl2", "space_group": "Fm-3m", "share_of_atoms": 0.231, "formation_energy_eV_per_atom": -0.211, "structure_is_from": "the Materials Project"}], "energy_above_that_mixture_meV_per_atom": 42}, "measured": ["Measured on CuAl (body-centered orthorhombic): band gap 0 eV (metallic, no gap).", "Measured on CuAl (C2/m): band gap 0 eV (metallic, no gap).", "Measured on CuAl (body-centered orthorhombic): density 5.13 g/cm³.", "Measured on CuAl (η, C2/m): density 5.31 g/cm³.", "Measured on AlCu (η2, C2/m): formation enthalpy -39.9 kJ/mol.", "Measured on CuAl (C2/m): formation enthalpy -9.8 kcal/mol (298 K).", "Measured on CuAl (C2/m): formation enthalpy -9.8 kcal/mol, or -0.212 eV/atom (298 K).", "Measured on AlCu (C2/m): volume 14.03 Å³/atom (diffraction)."], "structure": {"cell": {"a": 2.811, "b": 9.449, "c": 4.004}, "sites": [["Cu", "4c", 0, 0.075, 0.25], ["Al", "4c", 0, 0.3396, 0.25]], "relaxed_in": "r²SCAN", "before_relaxation": {"source": "a calculated one from the Alexandria database", "space_group": "P2_1/m", "cell": {"a": 2.89, "b": 4, "c": 4.907, "beta": 103.69}, "sites": [["Cu", "2e", 0.0816, 0.25, 0.1541], ["Al", "2e", 0.3654, 0.25, 0.6823]]}}, "notes_on_the_results": {"notes": ["The crystal's relaxation began in space group P2_1/m with 4 atoms in the primitive cell, and ended within 0.03 Å of the higher symmetry of space group Cmcm.", "The crystal lies 54 meV per atom above another structure of this formula, a measured one (COD 9017528) in space group C2/m. That structure has a formation energy of −0.238 eV per atom and 13.7 Å³ per atom, and is listed with 10 atoms in its primitive cell. On its own mesh of k-points, that structure's gap is zero in r²SCAN.", "No lower state came from starting with parallel spins."]}, "run_times": {"relaxation_and_ground_state": ["The learned potential PET-MAD, first guess at the structure, which DFT may not use (4 atoms): 11 s on 4 vCPUs (Intel Xeon).", "r²SCAN single point, 4 runs (4 atoms): from 6 s (576 k-points, light settings) to 10 s (576 k-points, spin-polarised, light settings) on 4 vCPUs (AMD EPYC), summing to 33 s.", "r²SCAN relaxation, 2 runs (4 atoms, 728 k-points): 11 s (4 steps) and 18 s (7 steps) on 4 vCPUs (AMD EPYC).", "r²SCAN relaxation (4 atoms, 3,864 k-points, 11 steps): 28 s on 16 vCPUs (AMD EPYC).", "r²SCAN single point with band energies (4 atoms, 840 k-points, bands at 1,086 k-points): 7 s on 16 vCPUs (AMD EPYC).", "Together these used 14 vCPU-minutes."]}}